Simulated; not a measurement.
{"formula": "Pa(SO4)2I", "space_group": "P-3m1", "property": "spin–orbit splittings at the band edges", "method": {"name": "r²SCAN with spin–orbit coupling", "program": "dft", "known_error": "In our tests on 11 semiconductors with no atom heavier than tellurium, r²SCAN's split-off energies were typically 5% under the measured ones (in Carrier and Wei, arXiv:cond-mat/0403409), while its gaps are usually too narrow, and its spin splittings have had only one test against measurement (Sakano et al., arXiv:1205.3005)."}, "notes": ["The bands, and so the gap, were made self-consistent with spin–orbit coupling, with no atom moved.", "The crystal has an inversion, which with time reversal keeps every level twofold, so no band's spins are split.", "The remaining notes are on the crystal's structure and ground state.", "Few compounds of Pa have been made, so a missing competing phase is likelier than usual.", "Where empty 5f levels set the gap, that in r²SCAN can be far narrower than a hybrid functional's, and we haven't tested it against measurement.", "With spin–orbit coupling a gap in r²SCAN is usually too narrow, so it needn't be nearer the real one than the gap without."], "caution": "Some of these results are doubtful; see the notes after them.", "values": {"r²SCAN_gap_without_the_coupling_eV": 1.04, "r²SCAN_gap_with_the_coupling_eV": 0.73, "valence_top_at": "L", "conduction_bottom_at": "L", "valence_spin_splitting_meV": 0, "valence_spin_splitting_coefficient_α_eV_Å": 0, "conduction_spin_splitting_meV": 0, "conduction_spin_splitting_coefficient_α_eV_Å": 0}, "structure": {"cell": {"a": 6.046, "c": 6.362}, "sites": [["Pa", "1a", 0, 0, 0], ["S", "2d", "1/3", "2/3", 0.2146], ["I", "1b", 0, 0, 0.5], ["O", "2d", "1/3", "2/3", 0.4374], ["O", "6i", 0.202, 0.798, 0.1223]], "relaxed_in": "r²SCAN", "starting_structure": "a calculated one from the Alexandria database"}, "ground_state": {"method": "r²SCAN", "program": "dft", "energy_above_hull_meV_per_atom": 54, "magnetic_order": "none"}, "notes_on_the_results": {"notes": ["Without the coupling, the conduction edge at A has three levels within 235 meV. With it, the second pair of levels there lies 366 meV higher than the first, and the third 491 meV higher. The closest fit to one threefold level has a split-off energy of 374 meV. That doesn't count as a value, since they may be unrelated f levels of Pa.", "Without the coupling, the valence edge isn't a threefold level that lies clear of the other bands, so it gets no split-off energy."]}, "run_times": {"this_property": ["r²SCAN+SOC single point with band energies (12 atoms, 4×4×4 k-mesh, with a search for the band edges over many further k-points): 9 s on 16 vCPUs (Intel Xeon)."]}}